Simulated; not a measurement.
{"subject": "A step of wet etching: the Si–O bond of Si(OH)₃–OSi(OH)₃, attacked in water by water, helped by H₃PO₄, with 3 further water molecules", "context": "The cluster is a free molecule that stands for one site of SiO₂, with no lattice to hold it. The etchant is met in hot phosphoric acid. Clusters and etchants are crossed systematically, so this needn't be a workable etch, and one step's rate isn't a film's etch rate.", "cluster_smiles": "O[Si](O)(O)[O:2][Si:1](O)(O)O", "etchant_smiles": "[OH2:3].OP(O)(O)=O", "numbered_atoms": "1 is the centre, 2 leaves it, and 3 or an atom like it attacks. Protons on N, O, S and halogens are free to move, so the names are of the starting forms.", "total_charge": 0, "method": {"search": "A learned potential (OrbMol-v2), with a correction for the solvent that we fitted to DFT, searched at random for the complexes, intermediates and saddles, with protons passing directly or by way of the other molecules. It kept only paths on which the named etchant breaks the named bond, though a water may bind the centre too, and which leave the cluster's other bonds whole. So an attack by another of the molecules, on another bond or on a capping group may be faster. Most of that search ran on a quicker network that we taught to copy the potential, which then refined the lowest. All structures are closed shells, so no path by way of radicals, or of the solid's own electrons and holes, was searched.", "structures_and_vibrations": "B3LYP-D4 in PySCF, in a C-PCM continuum of water with SMD's radii (but at least 2 Å for metals), then converged the lowest candidates, followed each saddle downhill to both its ends by relaxations in short steps, and gave the vibrations, by differences of its forces. Its basis is def2-SVP on H to F, and def2-TZVP on heavier atoms without the main groups' f functions, with diffuse functions on N, chalcogens and halogens. Every structure, vibration and energy here is from DFT or beyond. ", "energies": "Final energies are single points by PySCF, in the def2-TZVPD basis with density fitting, in SMD's continuum of water at 25 °C, with SMD18's radii for Br and I and at least 2 Å for each metal. Elements past Kr have def2's scalar-relativistic core potentials, and there is no other relativity, no spin–orbit coupling and no counterpoise correction. The second continuum is C-PCM, with 1.2 times the van der Waals radii (1.32 Å for H, and at least 2.4 Å for metals) and no surface tensions. The values in a vacuum are on the same structures. There most ions with two or more negative charges don't bind their last electrons, which only the basis holds in. CCSD(T) is a composite estimate of its basis limit in a vacuum, with ωB97M-V's solvation energy added: Hartree–Fock in quadruple zeta, MP2's correlation extrapolated from triple and quadruple zeta (both by PySCF), and Psi4's DLPNO-CCSD(T) less its local MP2 in triple zeta, with its normal cut-offs, but for a tight one on pairs and looser ones on triples. The bases are jun-cc-pV(n+d)Z for H, B to F and Al to Cl, cc-pwCVnZ for the d block, and aug-cc-pwCVnZ less its highest diffuse shell for the heavier p block, with core potentials from Cu on. The d block's outer cores and the heavier p block's d shells are correlated, and other cores are frozen. On 14 small reactions of ours, the local approximation was 0.014 eV (0.6% of their mean size) from canonical CCSD(T) on average, and at most 0.04 eV (3%), and bound every complex a little too weakly.", "charges_and_bond_orders": "Charges, Wiberg's bond orders (both in intrinsic atomic orbitals) and frontier levels are ωB97M-V's in SMD. Atoms are numbered by their lines in that point's own structure, and angles are in degrees.", "free_energies": "A free energy adds to each method's energy the zero-point and thermal terms of a rigid rotor and harmonic oscillator, with Grimme's free-rotor entropy for soft modes, at 1 mol/L. Each state is the lowest arrangement that was found for it, with no symmetry number or entropy of conformers, so values are for one bond. Changes of conformer and of hydrogen bonds, the moves of protons away from an intermediate's centre or within the reactants' and products' complexes, and a metal's uptake of water are all taken to be fast.", "barriers_and_rates": "The barrier is the largest rise in free energy along the path, from the separate reactants, their complex, or any intermediate that is reached before that rise's top. B3LYP-D4, with estimated thermal terms, judges which minima off the path are so reached. But where such a minimum seemed deep enough to raise the barrier, and its way in lay within about 30 kJ/mol of that top, ωB97M-V at 25 °C settles it for all methods. Every method's barrier is along the path that is lowest by ωB97M-V, which needn't be its own lowest. Rates are Eyring's, with no tunnelling or recrossing. The continuum is that of pure water at 25 °C at every temperature, which is a rough stand-in for a hot or concentrated bath, and its own entropy is counted in the energy. Bringing molecules together costs a gas's entropy here, so a barrier from the separate reactants probably grows too fast with temperature, by roughly 15 kJ/mol in 100 K, and these rates give no reliable activation energy."}, "known_errors": "These calculations missed their check against measurements, in every method. On 31 measured rates of molecules in water, ωB97M-V's barriers are 13 kJ/mol (17%) off on average, which is over a hundredfold in rate. It orders 49 of 53 clearly different pairs of molecules' rates rightly, but its differences are about as far off as the measured ones are large. Against 19 etch rates of Si, Ge and their compounds, each taken as one site's barrier, it's 27 kJ/mol (30%) off, and orders only 16 of 21 clear pairs rightly, so it doesn't predict selectivities. Its 22 activation energies are 30 kJ/mol (51%) too low on average. No molecule tested an oxidation, fluoride's attack on Si, or any bond of Si or Ge but Si–O, and nothing tested HfO₂, ZrO₂, a low-k film or any III–V compound but AlN. For Si–O bonds, ωB97M-V's barriers are 13 kJ/mol (19%) too high on average for four methylsiloxanes with H₃O⁺ and OH⁻, but 30 (30%) too low against six etch rates of silica. Water's own path also runs in such a bath, so a barrier above water's doesn't mean that this etchant slows the step. In our own tests, three new searches in place of the one, with an earlier and less thorough way of following them up, moved 102 barriers by 4 kJ/mol (6%) on average, 13 of them by over 10, and by at most 26. Converging and vibrating the structures again in a triple-zeta basis on every atom moved 21 smaller cases' barriers by 1.2 kJ/mol (1.4%) on average, and by at most 4. The forces leave out the grid's response. Adding it, on a finer grid, moved 34 structures' free energies by 0.3 kJ/mol on average (0.4% of a typical barrier), and by at most 3.", "separate_reactants": {"about": "The zero of every level is the cluster alone at 1 mol/L, and the etchant together with its waters at 1 mol/L, each in the continuum.", "cluster": {"centre": "Si6", "centre's_charge": 1.98, "centre's_neighbours": [{"atoms": "Si6–O5", "group": "O(Si), which leaves", "length_ang": 1.624, "bond_order": 0.7, "charge": -1.03, "hydrogen_bonds_accepted": 0}, {"atoms": "Si6–O7", "group": "OH", "length_ang": 1.631, "bond_order": 0.75, "charge": -0.92, "hydrogen_bonds_accepted": 0, "angle_from_the_leaving_atom": 113}, {"atoms": "Si6–O8", "group": "OH", "length_ang": 1.633, "bond_order": 0.75, "charge": -0.92, "hydrogen_bonds_accepted": 0, "angle_from_the_leaving_atom": 106}, {"atoms": "Si6–O9", "group": "OH", "length_ang": 1.634, "bond_order": 0.76, "charge": -0.92, "hydrogen_bonds_accepted": 0, "angle_from_the_leaving_atom": 110}], "highest_filled_eV": -11.518, "lowest_empty_eV": 0.468}, "etchant_with_its_waters": {"molecules": "H₃PO₄ + 4 H₂O", "highest_filled_eV": -11.133}}, "mechanism": "associative: the centre takes a new group, and the bond breaks afterwards", "lowest_path_found": [{"point": "the reactants' complex", "molecules": "Si₂H₆O₇ + H₃PO₄ + 4 H₂O", "free_energy_at_25_C_kJ_per_mol": {"ωB97M-V": 0.3, "PBE0-D3(BJ)": -10.9, "r²SCAN-D4": -12.7, "LC-ωPBE-D3(BJ)": -0.1, "ωB97M-V in C-PCM": -0.6}, "energy_without_thermal_terms_by_ωB97M-V_kJ_per_mol": -76.5, "centre": "Si6", "centre's_charge": 1.95, "centre's_neighbours": [{"atoms": "Si6–O5", "group": "O(Si), which leaves", "length_ang": 1.627, "bond_order": 0.71, "charge": -1.02, "hydrogen_bonds_accepted": 0}, {"atoms": "Si6–O7", "group": "OH", "length_ang": 1.639, "bond_order": 0.73, "charge": -0.91, "hydrogen_bonds_accepted": 1, "angle_from_the_leaving_atom": 108}, {"atoms": "Si6–O8", "group": "OH", "length_ang": 1.629, "bond_order": 0.77, "charge": -0.94, "hydrogen_bonds_accepted": 0, "angle_from_the_leaving_atom": 111}, {"atoms": "Si6–O9", "group": "OH", "length_ang": 1.633, "bond_order": 0.76, "charge": -0.91, "hydrogen_bonds_accepted": 0, "angle_from_the_leaving_atom": 110}]}, {"point": "saddle 1", "what": "Between the two ends of its descents, Si6–O18 forms.", "unstable_mode_per_cm": "159i", "that_mode_mostly_changes": ["Si6–O18"], "free_energy_at_25_C_kJ_per_mol": {"ωB97M-V": 60.3, "PBE0-D3(BJ)": 56.4, "r²SCAN-D4": 51.8, "LC-ωPBE-D3(BJ)": 63.7, "ωB97M-V in C-PCM": 55.0}, "energy_without_thermal_terms_by_ωB97M-V_kJ_per_mol": -21.6, "centre": "Si6", "centre's_charge": 1.91, "centre's_neighbours": [{"atoms": "Si6–O5", "group": "O(Si), which leaves", "length_ang": 1.631, "bond_order": 0.7, "charge": -1.02, "hydrogen_bonds_accepted": 0}, {"atoms": "Si6–O7", "group": "OH", "length_ang": 1.645, "bond_order": 0.72, "charge": -0.87, "hydrogen_bonds_accepted": 1, "angle_from_the_leaving_atom": 116}, {"atoms": "Si6–O8", "group": "OH", "length_ang": 1.712, "bond_order": 0.61, "charge": -0.86, "hydrogen_bonds_accepted": 1, "angle_from_the_leaving_atom": 102}, {"atoms": "Si6–O9", "group": "OH", "length_ang": 1.644, "bond_order": 0.76, "charge": -0.9, "hydrogen_bonds_accepted": 0, "angle_from_the_leaving_atom": 117}, {"atoms": "Si6–O18", "group": "OH₂", "length_ang": 2.283, "bond_order": 0.22, "charge": -0.74, "hydrogen_bonds_accepted": 0, "angle_from_the_leaving_atom": 81}]}, {"point": "intermediate 1", "what": "an adduct", "molecules": "Si₂H₈O₈ + H₃PO₄ + 3 H₂O", "free_energy_at_25_C_kJ_per_mol": {"ωB97M-V": 58.2, "PBE0-D3(BJ)": 50.4, "r²SCAN-D4": 44.9, "LC-ωPBE-D3(BJ)": 57.6, "ωB97M-V in C-PCM": 53.9}, "energy_without_thermal_terms_by_ωB97M-V_kJ_per_mol": -26.1, "centre": "Si6", "centre's_charge": 1.9, "centre's_neighbours": [{"atoms": "Si6–O5", "group": "O(Si), which leaves", "length_ang": 1.646, "bond_order": 0.68, "charge": -1.02, "hydrogen_bonds_accepted": 0}, {"atoms": "Si6–O7", "group": "OH", "length_ang": 1.663, "bond_order": 0.69, "charge": -0.87, "hydrogen_bonds_accepted": 1, "angle_from_the_leaving_atom": 116}, {"atoms": "Si6–O8", "group": "OH", "length_ang": 1.759, "bond_order": 0.56, "charge": -0.84, "hydrogen_bonds_accepted": 1, "angle_from_the_leaving_atom": 97}, {"atoms": "Si6–O9", "group": "OH", "length_ang": 1.658, "bond_order": 0.74, "charge": -0.91, "hydrogen_bonds_accepted": 0, "angle_from_the_leaving_atom": 120}, {"atoms": "Si6–O18", "group": "OH₂", "length_ang": 1.966, "bond_order": 0.36, "charge": -0.7, "hydrogen_bonds_accepted": 0, "angle_from_the_leaving_atom": 86}]}, {"point": "saddle 2", "what": "Between the two ends of its descents, H34 moves from O18 to O5.", "unstable_mode_per_cm": "458i", "that_mode_mostly_changes": ["O18–H34", "O5–H34"], "free_energy_at_25_C_kJ_per_mol": {"ωB97M-V": 77.3, "PBE0-D3(BJ)": 76.2, "r²SCAN-D4": 68.5, "LC-ωPBE-D3(BJ)": 74.3, "ωB97M-V in C-PCM": 86.6}, "energy_without_thermal_terms_by_ωB97M-V_kJ_per_mol": 10.5, "note": "By ωB97M-V, with the thermal terms, it lies under a neighbouring minimum, and so is no barrier from that side.", "centre": "Si6", "centre's_charge": 1.88, "centre's_neighbours": [{"atoms": "Si6–O5", "group": "OH(Si), which leaves", "length_ang": 1.856, "bond_order": 0.43, "charge": -0.9, "hydrogen_bonds_accepted": 0}, {"atoms": "Si6–O7", "group": "OH", "length_ang": 1.658, "bond_order": 0.72, "charge": -0.91, "hydrogen_bonds_accepted": 0, "angle_from_the_leaving_atom": 92}, {"atoms": "Si6–O8", "group": "OH", "length_ang": 1.645, "bond_order": 0.76, "charge": -0.93, "hydrogen_bonds_accepted": 0, "angle_from_the_leaving_atom": 93}, {"atoms": "Si6–O9", "group": "OH", "length_ang": 1.666, "bond_order": 0.7, "charge": -0.9, "hydrogen_bonds_accepted": 0, "angle_from_the_leaving_atom": 87}, {"atoms": "Si6–O10", "group": "OH₂", "length_ang": 1.852, "bond_order": 0.43, "charge": -0.71, "hydrogen_bonds_accepted": 0, "angle_from_the_leaving_atom": 179}], "other_changing_bonds": [{"atoms": "O5–H34", "length_ang": 1.163, "bond_order": 0.45}, {"atoms": "O18–H34", "length_ang": 1.258, "bond_order": 0.37}]}, {"point": "intermediate 2", "what": "an adduct", "molecules": "Si₂H₉O₈⁺ + H₂PO₄⁻ + 3 H₂O", "free_energy_at_25_C_kJ_per_mol": {"ωB97M-V": 77.4, "PBE0-D3(BJ)": 78.1, "r²SCAN-D4": 71.4, "LC-ωPBE-D3(BJ)": 75.8, "ωB97M-V in C-PCM": 82.9}, "energy_without_thermal_terms_by_ωB97M-V_kJ_per_mol": 9.0, "centre": "Si6", "centre's_charge": 1.88, "centre's_neighbours": [{"atoms": "Si6–O5", "group": "OH(Si), which leaves", "length_ang": 1.9, "bond_order": 0.4, "charge": -0.87, "hydrogen_bonds_accepted": 0}, {"atoms": "Si6–O7", "group": "OH", "length_ang": 1.653, "bond_order": 0.73, "charge": -0.91, "hydrogen_bonds_accepted": 0, "angle_from_the_leaving_atom": 91}, {"atoms": "Si6–O8", "group": "OH", "length_ang": 1.641, "bond_order": 0.76, "charge": -0.93, "hydrogen_bonds_accepted": 0, "angle_from_the_leaving_atom": 92}, {"atoms": "Si6–O9", "group": "OH", "length_ang": 1.663, "bond_order": 0.7, "charge": -0.9, "hydrogen_bonds_accepted": 0, "angle_from_the_leaving_atom": 86}, {"atoms": "Si6–O10", "group": "OH₂", "length_ang": 1.831, "bond_order": 0.45, "charge": -0.71, "hydrogen_bonds_accepted": 0, "angle_from_the_leaving_atom": 179}], "imaginary_modes_counted_as_real_per_cm": ["120i", "82i"]}, {"point": "saddle 3", "what": "Between the two ends of its descents, Si6–O5 breaks, H25 moves from O10 to O16 and H30 moves from O16 to O17.", "unstable_mode_per_cm": "453i", "that_mode_mostly_changes": ["O10–H25", "O16–H25"], "free_energy_at_25_C_kJ_per_mol": {"ωB97M-V": 90.8, "PBE0-D3(BJ)": 88.7, "r²SCAN-D4": 77.5, "LC-ωPBE-D3(BJ)": 89.9, "ωB97M-V in C-PCM": 92.1}, "energy_without_thermal_terms_by_ωB97M-V_kJ_per_mol": 20.5, "centre": "Si6", "centre's_charge": 1.88, "centre's_neighbours": [{"atoms": "Si6–O5", "group": "OH(Si), which leaves", "length_ang": 2.071, "bond_order": 0.29, "charge": -0.86, "hydrogen_bonds_accepted": 0}, {"atoms": "Si6–O7", "group": "OH", "length_ang": 1.631, "bond_order": 0.77, "charge": -0.93, "hydrogen_bonds_accepted": 0, "angle_from_the_leaving_atom": 90}, {"atoms": "Si6–O8", "group": "OH", "length_ang": 1.649, "bond_order": 0.74, "charge": -0.92, "hydrogen_bonds_accepted": 0, "angle_from_the_leaving_atom": 87}, {"atoms": "Si6–O9", "group": "OH", "length_ang": 1.655, "bond_order": 0.72, "charge": -0.91, "hydrogen_bonds_accepted": 0, "angle_from_the_leaving_atom": 83}, {"atoms": "Si6–O10", "group": "OH", "length_ang": 1.772, "bond_order": 0.52, "charge": -0.79, "hydrogen_bonds_accepted": 1, "angle_from_the_leaving_atom": 180}], "other_changing_bonds": [{"atoms": "O10–H25", "length_ang": 1.263, "bond_order": 0.37}, {"atoms": "O16–H25", "length_ang": 1.164, "bond_order": 0.46}, {"atoms": "O16–H30", "length_ang": 1.022, "bond_order": 0.66}, {"atoms": "O17–H30", "length_ang": 1.575, "bond_order": 0.17}]}, {"point": "the products' complex", "molecules": "2 SiH₄O₄ + H₃PO₄ + 3 H₂O", "free_energy_at_25_C_kJ_per_mol": {"ωB97M-V": 18.1, "PBE0-D3(BJ)": 6.1, "r²SCAN-D4": 3.2, "LC-ωPBE-D3(BJ)": 18.5, "ωB97M-V in C-PCM": 17.0}, "energy_without_thermal_terms_by_ωB97M-V_kJ_per_mol": -61.7, "centre": "Si6", "centre's_charge": 1.95, "centre's_neighbours": [{"atoms": "Si6–O5", "group": "OH(Si), which leaves", "length_ang": 3.888, "bond_order": 0, "charge": -0.93, "hydrogen_bonds_accepted": 0}, {"atoms": "Si6–O7", "group": "OH", "length_ang": 1.647, "bond_order": 0.72, "charge": -0.88, "hydrogen_bonds_accepted": 1}, {"atoms": "Si6–O8", "group": "OH", "length_ang": 1.631, "bond_order": 0.77, "charge": -0.91, "hydrogen_bonds_accepted": 0}, {"atoms": "Si6–O9", "group": "OH", "length_ang": 1.636, "bond_order": 0.74, "charge": -0.9, "hydrogen_bonds_accepted": 1}, {"atoms": "Si6–O10", "group": "OH", "length_ang": 1.627, "bond_order": 0.76, "charge": -0.91, "hydrogen_bonds_accepted": 1}]}], "barrier": {"at_25_C_kJ_per_mol": {"ωB97M-V": 90.8, "PBE0-D3(BJ)": 99.6, "r²SCAN-D4": 90.3, "LC-ωPBE-D3(BJ)": 90.0, "ωB97M-V in C-PCM": 92.7}, "range_over_the_methods_kJ_per_mol": 9.6, "that_range_as_percent_of_ωB97M-V's_barrier": 11, "by_ωB97M-V_it_runs": "from the separate reactants to saddle 3", "its_parts_by_ωB97M-V_kJ_per_mol": {"energy_in_a_vacuum": -34.6, "the_continuum": 55.1, "zero_point_energy": 6.6, "thermal_enthalpy": -5.7, "minus_T_times_entropy": 69.5}, "the_same_rise_by_the_structures'_B3LYP-D4_kJ_per_mol": 88.3}, "rates": [{"celsius": 25, "barrier_by_ωB97M-V_kJ_per_mol": 90.8, "log10_of_the_rate_per_second_with_1_mol_per_L_of_etchant": {"ωB97M-V": -3.1, "PBE0-D3(BJ)": -4.7, "r²SCAN-D4": -3.0, "LC-ωPBE-D3(BJ)": -3.0, "ωB97M-V in C-PCM": -3.4}, "log10_of_the_dilute_rate_constant_from_the_separate_reactants_by_ωB97M-V_L_per_mol_s": -3.1}, {"celsius": 80, "barrier_by_ωB97M-V_kJ_per_mol": 103.8, "log10_of_the_rate_per_second_with_1_mol_per_L_of_etchant": {"ωB97M-V": -2.5, "PBE0-D3(BJ)": -2.2, "r²SCAN-D4": -0.6, "LC-ωPBE-D3(BJ)": -2.4, "ωB97M-V in C-PCM": -2.7}}, {"celsius": 160, "barrier_by_ωB97M-V_kJ_per_mol": 122.9, "log10_of_the_rate_per_second_with_1_mol_per_L_of_etchant": {"ωB97M-V": -1.9, "PBE0-D3(BJ)": -1.6, "r²SCAN-D4": -0.3, "LC-ωPBE-D3(BJ)": -1.8, "ωB97M-V in C-PCM": -2.0}}], "another_path": {"mechanism": "associative: the centre takes a new group, and the bond breaks afterwards", "points": ["the reactants' complex", "saddle 1", "intermediate 1", {"point": "saddle 4", "what": "Between the two ends of its descents, Si6–O5 breaks, H25 moves from O10 to O16, H27 moves from O11 to O18, H31 moves from O16 to O17 and H34 moves from O18 to O5.", "unstable_mode_per_cm": "388i", "that_mode_mostly_changes": ["O10–H25", "O16–H25"], "free_energy_at_25_C_kJ_per_mol": {"ωB97M-V": 91.7, "PBE0-D3(BJ)": 85.5, "r²SCAN-D4": 76.5, "LC-ωPBE-D3(BJ)": 88.2, "ωB97M-V in C-PCM": 97.9}, "energy_without_thermal_terms_by_ωB97M-V_kJ_per_mol": 20.4, "centre": "Si6", "centre's_charge": 1.89, "centre's_neighbours": [{"atoms": "Si6–O5", "group": "OH(Si), which leaves", "length_ang": 1.982, "bond_order": 0.34, "charge": -0.87, "hydrogen_bonds_accepted": 0}, {"atoms": "Si6–O7", "group": "OH", "length_ang": 1.648, "bond_order": 0.73, "charge": -0.89, "hydrogen_bonds_accepted": 1, "angle_from_the_leaving_atom": 89}, {"atoms": "Si6–O8", "group": "OH", "length_ang": 1.656, "bond_order": 0.73, "charge": -0.91, "hydrogen_bonds_accepted": 0, "angle_from_the_leaving_atom": 88}, {"atoms": "Si6–O9", "group": "OH", "length_ang": 1.661, "bond_order": 0.71, "charge": -0.9, "hydrogen_bonds_accepted": 0, "angle_from_the_leaving_atom": 83}, {"atoms": "Si6–O10", "group": "OH", "length_ang": 1.771, "bond_order": 0.53, "charge": -0.79, "hydrogen_bonds_accepted": 1, "angle_from_the_leaving_atom": 179}], "other_changing_bonds": [{"atoms": "O5–H34", "length_ang": 1.051, "bond_order": 0.6}, {"atoms": "O10–H25", "length_ang": 1.258, "bond_order": 0.37}, {"atoms": "O16–H25", "length_ang": 1.163, "bond_order": 0.46}, {"atoms": "O16–H31", "length_ang": 1.021, "bond_order": 0.66}, {"atoms": "O17–H31", "length_ang": 1.571, "bond_order": 0.17}, {"atoms": "O18–H34", "length_ang": 1.456, "bond_order": 0.23}]}, "the products' complex"], "barrier_at_25_C_kJ_per_mol": {"ωB97M-V": 91.7, "PBE0-D3(BJ)": 96.5, "r²SCAN-D4": 89.2, "LC-ωPBE-D3(BJ)": 88.3, "ωB97M-V in C-PCM": 98.5}}, "net_reaction": {"about": "That bond's reaction with the neutral reagent, between separate molecules in the continuum with no explicit water, each at 1 mol/L but for water, which is pure. Against eight measured equilibria, ωB97M-V's net reactions are 28 kJ/mol (109%) too favourable for the four in which HF replaces a borate's OH, and 6 (47%) off on average for the rest.", "smiles": "O + O[Si](O)(O)O[Si](O)(O)O >> O[Si](O)(O)O + O[Si](O)(O)O", "free_energy_at_25_C_kJ_per_mol": {"ωB97M-V": 0.0, "PBE0-D3(BJ)": 0.2, "r²SCAN-D4": -0.7, "LC-ωPBE-D3(BJ)": 1.8, "CCSD(T)": 1.7, "ωB97M-V in C-PCM": 1.0}, "energy_without_thermal_terms_by_ωB97M-V_kJ_per_mol": 18.4}, "other_saddles_or_held_points": {"about": "These are the structures' own B3LYP-D4 energies, with no thermal terms, above the reactants' complex. None is on the paths above.", "list": [{"between": ["the reactants' complex", "an adduct"], "is_a_saddle": true, "energy_kJ_per_mol": 71.6, "changing_bonds_ang": ["Si–O 2.38", "O–H 1.07", "O–H 1.42"]}, {"between": ["the products' complex", "an adduct"], "is_a_saddle": true, "energy_kJ_per_mol": 93.1, "changing_bonds_ang": ["O–Si 1.94", "O–H 1.18", "O–H 1.25"]}, {"between": ["the products' complex", "an adduct"], "is_a_saddle": true, "energy_kJ_per_mol": 93.2, "changing_bonds_ang": ["O–Si 2.27"]}, {"between": ["an adduct", "an adduct"], "is_a_saddle": true, "energy_kJ_per_mol": 94.3, "changing_bonds_ang": ["O–Si 1.90", "O–H 1.17", "O–H 1.26"]}, {"between": ["the reactants' complex", "the products' complex"], "is_a_saddle": true, "energy_kJ_per_mol": 123.2, "changing_bonds_ang": ["O–Si 2.30", "O–H 1.44", "O–H 1.06", "O–H 1.56"]}]}, "starts_in_the_search": 9805, "doubts": ["Some of these results are doubtful; see the notes after them."], "series": ["Si–OSi(OH)₃, with OH or F on the centre, in which what changes is the number of F groups on the centre", "Si(OH)–OSi(OH)₃, with OH or OSi(OH)₃ on the centre, in which what changes is the number of OSi(OH)₃ groups on the centre", "Si(OH)₃ bound to another Si through O, in which what changes is the group that leaves", "Si(OH)₃ bound to a glass's dopant through O, in which what changes is the group that leaves", "Si–OSi(OH)₃, with OH or CH₃ on the centre, in which what changes is the number of CH₃ groups on the centre", "M(OH)₃–OM(OH)₃, in which what changes is the element M", "M(OH)₃–OSi(OH)₃, in which what changes is the element M", "Si(OH)₃–OSi(OH)₃ with each etchant"], "structures_ang": {"the separate cluster": ["O -1.557 0.473 2.389", "Si -0.546 -0.387 1.442", "O -1.241 -1.705 0.764", "O 0.661 -0.760 2.476", "O -0.027 0.503 0.187", "Si 0.542 0.548 -1.333", "O -0.601 0.223 -2.450", "O 1.672 -0.627 -1.416", "O 1.112 2.045 -1.658", "H -2.380 0.815 2.008", "H -1.608 -2.391 1.341", "H 1.400 -1.299 2.157", "H -1.300 0.872 -2.620", "H 2.145 -0.771 -2.250", "H 1.728 2.463 -1.038"], "the reactants' complex": ["O -0.233 -0.702 -4.406", "Si -0.084 -0.752 -2.783", "O -1.553 -0.317 -2.212", "O 0.333 -2.269 -2.351", "O 1.047 0.292 -2.249", "Si 1.735 1.276 -1.151", "O 2.420 0.333 0.001", "O 0.646 2.305 -0.513", "O 2.944 2.127 -1.845", "O -3.174 -2.162 -0.891", "O -0.445 -0.825 1.942", "P -1.694 0.012 1.460", "O -2.927 -0.938 1.356", "O -2.046 0.914 2.679", "O -1.421 0.762 0.193", "O 1.117 -2.053 0.260", "O 1.755 0.895 2.553", "O -0.257 2.698 3.146", "H 0.460 -1.102 -4.953", "H -1.558 0.143 -1.327", "H 0.627 -2.368 -1.413", "H 2.297 0.607 0.948", "H -0.170 1.862 -0.165", "H 2.749 2.687 -2.610", "H -2.621 -1.625 -1.504", "H -2.756 -3.038 -0.871", "H 2.390 0.685 3.255", "H -3.027 -1.452 0.471", "H -1.361 1.656 2.876", "H 1.600 -2.783 0.680", "H 1.763 -1.311 0.163", "H 1.082 0.185 2.580", "H 0.084 -1.346 1.250", "H 0.569 2.195 2.946", "H -0.292 3.408 2.486"], "saddle 1": ["O 1.432 2.170 1.174", "Si 0.863 2.184 -0.357", "O 0.952 3.701 -0.954", "O 1.740 1.199 -1.321", "O -0.716 1.804 -0.410", "Si -1.888 0.737 -0.025", "O -1.444 -0.847 -0.061", "O -1.900 0.824 1.685", "O -3.433 1.197 -0.344", "O 0.156 -2.078 -1.804", "O -0.492 -2.107 1.982", "P 0.675 -1.372 2.723", "O 0.655 -1.960 4.192", "O 0.282 0.149 2.797", "O 2.034 -1.571 2.169", "O 0.378 0.090 -3.509", "O 2.388 -1.256 -0.483", "O -2.000 0.563 -2.298", "H 1.177 1.442 1.777", "H 1.823 4.099 -1.097", "H 2.034 0.311 -0.973", "H -0.957 -1.256 -0.829", "H -0.649 0.413 2.437", "H -3.998 1.295 0.438", "H 1.007 -1.926 -1.321", "H 0.051 -3.038 -1.876", "H -0.888 -1.628 1.174", "H -0.189 -1.876 4.670", "H -2.222 1.651 2.075", "H 0.368 -0.818 -3.138", "H 0.936 0.579 -2.865", "H 2.310 -1.384 0.499", "H 3.267 -1.580 -0.730", "H -1.145 0.412 -2.783", "H -2.606 -0.124 -2.614"], "intermediate 1": ["O 1.460 2.144 1.176", "Si 0.902 2.184 -0.359", "O 1.135 3.681 -0.971", "O 1.774 1.221 -1.351", "O -0.674 1.798 -0.419", "Si -1.854 0.678 -0.166", "O -1.364 -0.909 -0.092", "O -1.862 0.767 1.590", "O -3.446 1.109 -0.337", "O 0.243 -2.154 -1.861", "O -0.419 -2.124 1.956", "P 0.712 -1.326 2.690", "O 0.720 -1.896 4.169", "O 0.251 0.169 2.742", "O 2.080 -1.487 2.138", "O 0.253 0.112 -3.416", "O 2.429 -1.235 -0.519", "O -1.954 0.551 -2.126", "H 1.138 1.444 1.782", "H 0.640 4.421 -0.589", "H 2.071 0.331 -1.013", "H -0.907 -1.346 -0.856", "H -0.690 0.411 2.306", "H -3.939 1.178 0.493", "H 1.084 -1.972 -1.372", "H 0.191 -3.115 -1.970", "H -0.824 -1.658 1.139", "H -0.125 -1.831 4.647", "H -2.167 1.609 1.959", "H 0.325 -0.819 -3.106", "H 0.885 0.589 -2.832", "H 2.345 -1.341 0.465", "H 3.320 -1.539 -0.749", "H -1.101 0.400 -2.662", "H -2.633 -0.042 -2.484"], "saddle 2": ["O -0.884 2.443 -2.287", "Si 0.129 2.069 -1.069", "O 1.537 2.818 -1.411", "O -0.487 2.532 0.366", "O 0.440 0.430 -1.023", "Si -0.731 -0.921 -0.522", "O -0.044 -1.983 -1.595", "O -0.254 -0.881 1.052", "O -1.970 0.058 -1.053", "O -1.879 -2.297 -0.051", "O 1.160 1.242 2.057", "P 2.650 1.387 1.960", "O 3.303 1.647 3.398", "O 2.875 2.762 1.136", "O 3.449 0.279 1.345", "O -3.441 -1.941 2.021", "O -3.259 -3.493 -1.931", "O 2.758 -0.266 -1.098", "H -1.658 1.855 -2.335", "H 2.140 2.929 -0.648", "H 0.028 2.178 1.135", "H 0.560 -1.605 -2.249", "H 0.315 -0.136 1.356", "H -2.874 -0.246 -0.894", "H -2.470 -2.162 0.753", "H -2.406 -2.754 -0.778", "H 2.811 -1.221 -1.267", "H 2.823 2.291 3.946", "H 3.810 2.999 1.009", "H -2.978 -2.127 2.854", "H -3.712 -1.011 2.094", "H -3.707 -2.855 -2.510", "H -2.681 -4.000 -2.524", "H 1.552 0.094 -1.083", "H 3.093 -0.113 -0.153"], "intermediate 2": ["O -0.910 2.449 -2.263", "Si 0.096 2.079 -1.042", "O 1.502 2.834 -1.363", "O -0.535 2.493 0.398", "O 0.426 0.431 -1.024", "Si -0.759 -0.969 -0.527", "O -0.052 -1.991 -1.617", "O -0.264 -0.926 1.037", "O -1.972 0.039 -1.053", "O -1.895 -2.333 -0.080", "O 1.112 1.198 2.062", "P 2.605 1.351 2.001", "O 3.213 1.658 3.451", "O 2.840 2.712 1.154", "O 3.429 0.237 1.438", "O -3.431 -2.036 2.005", "O -3.260 -3.547 -1.943", "O 2.789 -0.331 -1.072", "H -1.688 1.868 -2.320", "H 2.106 2.918 -0.597", "H -0.012 2.135 1.162", "H 0.584 -1.607 -2.237", "H 0.295 -0.176 1.351", "H -2.883 -0.249 -0.899", "H -2.485 -2.217 0.732", "H -2.415 -2.802 -0.809", "H 3.116 -0.140 -0.145", "H 2.719 2.321 3.963", "H 3.776 2.954 1.047", "H -2.935 -2.178 2.828", "H -3.756 -1.123 2.069", "H -3.308 -3.019 -2.757", "H -2.836 -4.378 -2.213", "H 1.450 0.139 -1.076", "H 3.338 0.206 -1.665"], "saddle 3": ["O -1.101 1.449 -3.719", "Si -0.413 1.563 -2.254", "O 1.113 2.143 -2.439", "O -1.330 2.484 -1.281", "O -0.129 0.104 -1.528", "Si -1.423 -1.158 -0.517", "O -1.429 -0.120 0.742", "O -0.255 -2.312 -0.656", "O -2.403 -0.863 -1.819", "O -2.524 -2.235 0.358", "O 1.986 0.402 1.330", "P 1.545 1.837 1.188", "O 2.363 2.542 0.008", "O 2.011 2.684 2.462", "O 0.070 2.077 1.020", "O -1.679 -2.508 2.614", "O 0.734 -1.561 2.762", "O 2.158 -0.879 -0.989", "H -2.008 1.113 -3.792", "H 1.272 2.929 -2.986", "H -0.955 2.542 -0.368", "H -0.829 0.662 0.798", "H 0.648 -2.068 -0.922", "H -3.321 -1.155 -1.716", "H -2.110 -2.418 1.537", "H -2.705 -3.095 -0.052", "H 2.259 -0.427 -0.106", "H 1.999 2.387 -0.898", "H 2.911 2.483 2.770", "H -0.741 -2.105 2.656", "H -1.593 -3.449 2.842", "H 0.995 -1.385 3.678", "H 1.108 -0.811 2.232", "H 0.841 -0.200 -1.431", "H 2.934 -0.652 -1.523"], "the products' complex": ["O -0.644 3.446 2.229", "Si 0.019 2.485 1.095", "O -1.071 2.513 -0.125", "O 0.157 0.929 1.629", "O 1.491 3.053 0.692", "Si 2.499 -0.319 -0.959", "O 2.818 1.296 -0.946", "O 3.749 -1.204 -1.520", "O 2.147 -0.589 0.615", "O 1.285 -0.725 -1.964", "O -3.530 -0.386 -0.505", "P -2.035 -0.827 -0.574", "O -2.129 -2.263 -1.156", "O -1.497 -0.985 0.907", "O -1.168 0.122 -1.350", "O 0.171 -3.311 -1.522", "O -3.794 2.047 0.304", "O 0.739 -2.800 1.142", "H -0.135 3.663 3.024", "H -1.081 1.706 -0.705", "H 0.978 0.429 1.383", "H 3.077 1.730 -1.774", "H 4.608 -1.149 -1.075", "H 1.727 -1.461 0.856", "H -3.677 0.573 -0.168", "H 0.377 -0.363 -1.771", "H 0.902 -3.354 1.921", "H -1.217 -2.725 -1.331", "H -0.924 -0.221 1.230", "H 0.665 -2.537 -1.868", "H 0.468 -3.365 -0.585", "H -2.866 2.373 0.247", "H -4.027 2.097 1.244", "H 2.046 2.494 0.098", "H -0.129 -2.373 1.283"], "saddle 4": ["O -0.936 1.434 -3.598", "Si -0.160 1.544 -2.176", "O 1.319 2.220 -2.417", "O -0.947 2.500 -1.130", "O 0.114 0.041 -1.514", "Si -1.229 -1.108 -0.617", "O -0.788 -0.451 0.829", "O -0.417 -2.423 -1.210", "O -2.287 -0.314 -1.621", "O -2.453 -2.116 0.170", "O 2.757 0.966 1.191", "P 1.872 2.178 1.168", "O 2.308 3.173 -0.011", "O 2.124 3.091 2.458", "O 0.384 1.937 1.103", "O -2.352 -2.969 2.434", "O -0.140 -1.822 3.074", "O 2.469 -0.591 -0.930", "H -1.736 0.883 -3.593", "H 1.964 1.800 -3.008", "H -0.564 2.459 -0.213", "H -0.284 0.404 0.867", "H 0.272 -2.260 -1.869", "H -3.228 -0.440 -1.429", "H -2.397 -2.572 1.342", "H -2.849 -2.800 -0.392", "H 2.643 -0.060 -0.100", "H 2.069 2.856 -0.917", "H 3.060 3.191 2.703", "H -2.267 -3.938 2.413", "H -1.483 -2.596 2.822", "H -0.180 -1.231 3.842", "H -0.265 -1.239 2.282", "H 1.106 -0.225 -1.289", "H 2.502 -1.523 -0.664"]}, "notes_on_the_results": {"doubts": ["For intermediate 2: a further imaginary mode of 120i cm⁻¹ remained, though it was pushed along that mode and relaxed again."]}, "run_times": ["search by a learned potential (OrbMol-v2) plus a model of solvation (35 atoms): 1,248 s on 32 vCPUs (AMD EPYC).", "convergence of saddles, with the descents to their ends, by B3LYP-D4 in C-PCM water, in PySCF, 15 runs (35 atoms): 198 to 2,587 s each on 16 vCPUs (AMD EPYC).", "relaxation of the lowest candidates by B3LYP-D4 in C-PCM water, in PySCF, 5 runs (35 atoms): 617 to 1,739 s each on 16 vCPUs (AMD EPYC, Intel Xeon).", "vibrations by B3LYP-D4 in C-PCM water, in PySCF, 16 runs (35 atoms): 759 to 1,247 s each on 32 vCPUs (AMD EPYC, Intel Xeon).", "search by a learned potential (OrbMol-v2) plus a model of solvation, 2 runs (15 to 20 atoms): 152 to 636 s each on 16 vCPUs (AMD EPYC, Intel Xeon).", "relaxation of the lowest candidates by B3LYP-D4 in C-PCM water, in PySCF, 2 runs (15 to 20 atoms): 182 to 308 s each on 8 vCPUs (AMD EPYC, Intel Xeon).", "vibrations by B3LYP-D4 in C-PCM water, in PySCF, 2 runs (15 to 20 atoms): 172 to 343 s each on 16 vCPUs (AMD EPYC).", "search by a learned potential (OrbMol-v2) plus a model of solvation, 2 runs (3 to 9 atoms): 10 to 208 s each on 4 vCPUs (AMD EPYC).", "relaxation of the lowest candidates by B3LYP-D4 in C-PCM water, in PySCF, 2 runs (3 to 9 atoms): 17 to 57 s each on 4 vCPUs (AMD EPYC).", "vibrations by B3LYP-D4 in C-PCM water, in PySCF, 2 runs (3 to 9 atoms): 7 to 62 s each on 4 vCPUs (AMD EPYC).", "def2-TZVPD single points in PySCF, in four functionals in SMD water, and in ωB97M-V also in C-PCM and a vacuum, 8 runs (35 atoms): 676 to 1,030 s each on 16 vCPUs (AMD EPYC, Intel Xeon).", "def2-TZVPD single points in PySCF, in four functionals in SMD water, and in ωB97M-V also in C-PCM and a vacuum, 4 runs (3 to 20 atoms): 18 to 464 s each on 4 vCPUs (AMD EPYC, Intel Xeon)."]}